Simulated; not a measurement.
{"formula": "CaAcAgTe3", "space_group": "P2_1/m", "property": "point defect", "of": {"defect": "interstitial H"}, "method": {"name": "HSE06 supercell at one k-point, with the atoms held where r²SCAN+rVV10 left them after a search in PBEsol, and corrected for its size", "program": "VASP 6.6.1, with our DFT code for the band gap and the permittivities, and pydefect 0.10.1 for the correction", "known_error": "Hydrogen's levels were 0.09 eV from measured ones on average in eight semiconductors."}, "notes": ["Charges from +1 to −1 were calculated, in a supercell of 48 atoms whose images lie 11.8 Å apart. There, at one mean-value k-point, away from Γ, VASP relaxed eleven defect structures with PBEsol, and then, with r²SCAN+rVV10, the best at each charge that the defect held. A relaxation stops, often at its first step in the second functional, once it is predicted to gain under 4 meV more in the first or 8 meV in the second, and that gain is counted. One that runs out of steps may have up to 50 meV left. The size correction (after Kumagai and Oba) uses a static permittivity of 12.0 to 15.8 by axis.", "Only its likeliest places were calculated, so a lower one may have been missed. Only the nearest neighbours are listed, so longer bonds may be left out.", "The remaining notes are on the crystal's structure and ground state.", "r²SCAN+rVV10 puts Cu's and Ag's filled d levels too high, so such a compound's gap is typically 0.6 to 1.1 eV too narrow, and can close.", "With spin–orbit coupling a gap in r²SCAN+rVV10 is usually too narrow, so it needn't be nearer the real one than the gap without."], "values": {"host_band_gap_eV": 1.48, "stable_charges": [1, -1], "transition_levels": [{"charges": "+1/-1", "above_valence_band_eV": 0.98, "below_conduction_band_eV": 0.5}]}, "structure": {"cell": {"a": 9.079, "b": 4.47, "c": 9.881, "beta": 103.24}, "sites": [["Ag", "2e", 0.0786, 0.25, 0.0779], ["Ca", "2e", 0.6677, 0.25, 0.6609], ["Ac", "2e", 0.1873, 0.25, 0.7414], ["Te", "2e", 0.093, 0.25, 0.3696], ["Te", "2e", 0.5739, 0.25, 0.3353], ["Te", "2e", 0.7505, 0.25, 0.9899]], "relaxed_in": "r²SCAN+rVV10", "starting_structure": "a calculated one from the Alexandria database"}, "ground_state": {"method": "r²SCAN+rVV10", "program": "our DFT code", "energy_above_hull_meV_per_atom": 21, "magnetic_order": "none"}, "notes_on_the_results": {"notes": ["VASP then ran HSE06 on three of the defect's structures and on the perfect cell, with the atoms held. Those are the states that were stable in r²SCAN or might become so, and the hybrid hasn't tested any other charge. The valence-band top is the perfect cell's highest level, moved by r²SCAN's step from its k-point to the true top, and the gap of 1.5 eV is HSE06's by our DFT code. These values leave out spin–orbit coupling, which narrows the ground state's gap by 0.21 eV.", "As the Fermi level rises through the gap, the defect's charge goes from +1 to −1. (+1/−1) lies 0.98 eV above the valence-band top and 0.50 eV below the conduction-band bottom. It takes more than one electron at once (negative U), and there the charge 0 lies 0.25 eV higher.", "Counting from the valence-band top, the study from r²SCAN+rVV10's energies, in the same gap, has (+1/−1) at 0.92 eV.", "At a charge of +1, it has 1 Te at 1.69 Å. At a charge of −1, it has 1 Ac at 2.28 Å, 1 Ca at 2.32 Å and 3 Ag at 2.48 to 2.65 Å."]}, "run_times": {"this_property": ["Our DFT code, r²SCAN single point, 2 runs (12 atoms): 26 s (30 k-points) and 66 s (100 k-points) on 4 vCPUs (Intel Xeon).", "Our DFT code, r²SCAN single point with band energies (12 atoms, 30 k-points, bands at 68 k-points): 12 s on 16 vCPUs (AMD EPYC).", "Our DFT code, r²SCAN single point with band energies, 3 runs (12 atoms): from 30 s (30 k-points, bands at 20 k-points) to 34 s (48 k-points, bands at 4 k-points) on 4 vCPUs (Intel Xeon), summing to 98 s.", "Our DFT code, HSE06 single point with band energies (12 atoms, 30 k-points, bands at 3 k-points): 2.8 min on 32 vCPUs (Intel Xeon).", "Our DFT code, r²SCAN DFPT Γ-point phonons, permittivity and Born charges with their ground state (12 atoms, 72 k-points, 192-point k-mesh for the field's response in a reduced basis): 14 min on 16 vCPUs (AMD EPYC).", "pydefect, finite-size charge corrections, 13 runs: 2 to 5 s each on 4 vCPUs (Intel Xeon), summing to 38 s.", "Its runs, timed or not, include those on the perfect crystal, and the semilocal search for the defect's structures."]}}